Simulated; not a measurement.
{"material": "amorphous SiO₂/largely crystalline HfO₂ with an oxide layer of 75% Ti and 25% Tb", "family": "dipole layers between amorphous silica and largely crystalline hafnia", "design": {"dopant": "Tb", "codopant": "Ti", "share": 75}, "added_cations_1e14_per_cm2": {"Tb": 1.81, "Ti": 5.44}, "method": "Learned potentials made this structure. NEP89 quenched the two films, and PET-MAD relaxed them, and then, with every mass set to 25 u, melted the middle of the stack at 5000 K, held it at 3200 K for 4.5 ps, cooled it to 1400 K in 9 ps and then to 100 K, and relaxed it. r²SCAN in our DFT code at 500 eV (PAW, Γ point, dipole correction) then relaxed it for up to 12 steps, towards 0.12 eV/Å. Atoms tagged 0 stayed where the potentials put them, and those tagged 2 moved as one body. The undoped stacks' and crystalline oxides' values were calculated beforehand in our DFT code, with the same PAW files. A threshold shift is the vacuum step of a blank, which is the same stack with a layer of HfO₂, less this stack's. The learned potential is poor for open 4f shells, so it melted Y in place of Tb, and only the DFT relaxation tells the two apart. There Tb is trivalent, with its 4f electrons held in the core, so their levels are left out of the gap.", "check_against_measurements": "This method missed its check: for six elements, differences between mean shifts were 0.32 V off, where 0.25 was allowed and predicting no change gives 0.44. That supports a large change's direction, and not its size. The other quantities are unchecked. No measured shift was compared for Tb. Measured with Ti alone, in other stacks: about +0.25 V for 1 nm of its oxide (Maeng et al., Applied Physics Letters 96, 082905, 2010).", "limits": "There is no silicon channel, gate metal or fixed charge, and the layer was put at the interface by hand. The potentials have no explicit long-range electrostatics. PET-MAD's energies favour large dipoles more than r²SCAN's do, so it probably exaggerates differences between layers. The slab's free faces can set its gap. The melt's height is fixed by an assumed volume for each oxide, which the added thickness mostly repeats.", "note": "This is one small glass. Its step scatters from glass to glass by 0.6 to 1.2 V, depending on the layer, so only the mean of many is a prediction. A state's shares are as our DFT code divides it among the atoms, and another division would give other shares.", "caution": "Some of these results are doubtful; see the notes after them.", "zero_of_the_shifts": "The blank only adds HfO₂ to HfO₂, which should shift nothing, yet its vacuum step lies 0.26 ± 0.05 V from that of the stack with no layer, for an unknown cause. So the zero of these shifts is unsure by about that much, and those from the blank were mostly more negative than the measured ones. This layer's mean shift is negative from the blank and positive from the stack with no layer, so the calculation doesn't show which way it moves a threshold.", "threshold_shift_of_all_cells_V": {"mean": -0.127, "standard_error": 0.06, "cells": 128, "mean_from_the_stack_with_no_layer": 0.138}, "r2SCAN": {"vacuum_step_hafnia_less_silica_eV": -1.066, "slab_gap_eV": 3.662, "highest_filled_state_shares": {"O": 0.95, "Si": 0.0, "Hf": 0.05, "Ti": 0.0, "Tb": 0.0}, "lowest_empty_state_shares": {"O": 0.22, "Si": 0.0, "Hf": 0.07, "Ti": 0.7, "Tb": 0.01}, "threshold_shift_V": -0.763, "largest_force_left_eV_per_angstrom": 0.08, "dopants": {"Tb": {"effective_coordination_number": 5.3, "oxygen_bond_angstrom": 2.304, "share_of_its_oxygens_on_Si": 0.09, "share_of_its_oxygens_on_Hf": 1.0}, "Ti": {"effective_coordination_number": 4.64, "oxygen_bond_angstrom": 1.88, "share_of_its_oxygens_on_Si": 0.3, "share_of_its_oxygens_on_Hf": 0.67}}, "Si_O_Si_bridges": 41, "oxygens_on_one_Si": 14, "O_O_bonds": 0}, "structure_from_the_learned_potentials": {"cell_angstrom": [10.5, 10.5, 29.0], "elements": "O O Si O O Si O O O O Si Si O Si O O Si Si Si O Si O O O Si Si O O O O Si Si O O O O Si O O O O O Si O Si Si O Si O O O O Si O O O O O O O O Si O Si Si Si O O Si O O O O O Hf O O O O O O Hf Hf Hf Hf O Hf Hf O O O O O O O Hf O Hf O O O O O O Hf O Hf Hf O O Hf O Hf O O O O O Hf Hf Hf O O Hf O O O Hf O O O Hf Hf O O Hf O O O O Hf Hf O O O O O Ti Ti O O O O O Tb O O Ti Ti O O O Ti O Ti Tb O", "tags": "10011100110111100111001010010100011010000001010000110001011001111111010121122121211112211111222221211221122211222122111111112222111221221211222211111111111111111111111", "positions_angstrom": [[1.167, 7.998, 10.689], [4.109, 6.675, 7.395], [1.584, 4.051, 7.919], [9.199, 1.118, 11.207], [7.543, 5.48, 10.822], [0.348, 8.097, 12.124], [2.352, 7.379, 5.642], [8.678, 5.124, 7.536], [2.728, 1.83, 9.883], [8.727, 3.47, 9.599], [1.629, 8.667, 6.363], [10.308, 9.709, 18.792], [0.163, 10.088, 9.571], [1.464, 9.078, 9.494], [6.837, 1.662, 12.178], [1.655, 8.47, 7.989], [7.398, 9.168, 8.452], [1.84, 10.24, 13.609], [8.434, 1.971, 12.368], [2.36, 5.856, 11.748], [3.836, 0.393, 6.22], [2.869, 3.189, 7.451], [4.2, 7.3, 13.429], [0.127, 3.354, 7.754], [3.783, 5.984, 12.529], [7.943, 5.652, 6.172], [7.91, 9.407, 5.352], [9.622, 9.112, 11.81], [6.96, 10.434, 7.532], [1.009, 0.604, 14.71], [5.672, 6.67, 7.815], [6.789, 10.482, 5.911], [5.194, 10.15, 5.67], [2.913, 9.772, 9.793], [4.212, 2.263, 12.223], [5.534, 3.272, 6.577], [9.368, 10.14, 10.584], [0.074, 8.82, 5.875], [6.182, 8.06, 8.511], [6.534, 6.389, 6.484], [7.602, 4.289, 5.299], [2.514, 9.981, 5.968], [3.943, 3.288, 6.221], [5.124, 0.862, 10.217], [9.007, 8.393, 6.078], [5.538, 2.042, 11.293], [3.984, 0.674, 7.826], [2.973, 6.073, 6.389], [8.116, 2.613, 7.202], [3.692, 1.853, 5.467], [10.271, 5.239, 10.754], [1.868, 4.468, 9.485], [9.042, 3.619, 8.05], [3.614, 4.779, 5.567], [7.008, 1.477, 5.266], [4.988, 5.796, 11.397], [8.846, 6.849, 5.525], [10.285, 6.738, 12.765], [9.048, 1.704, 13.83], [8.65, 8.45, 7.676], [5.913, 5.393, 8.783], [3.722, 0.625, 9.4], [8.701, 3.57, 12.15], [8.837, 4.496, 10.845], [1.337, 4.827, 10.964], [6.024, 5.043, 10.379], [9.323, 9.07, 19.954], [5.828, 3.441, 10.507], [7.038, 2.917, 6.036], [7.976, 9.688, 9.858], [1.665, 5.462, 7.141], [1.366, 3.487, 11.9], [0.404, 5.957, 23.727], [10.107, 7.091, 15.472], [2.482, 4.261, 19.63], [8.044, 7.698, 21.718], [5.324, 0.702, 21.914], [4.948, 6.189, 16.09], [8.088, 2.446, 23.673], [1.694, 1.267, 17.762], [0.399, 2.457, 23.732], [2.699, 1.008, 16.057], [5.191, 6.014, 18.325], [2.471, 7.668, 19.632], [3.723, 8.193, 15.311], [0.397, 9.459, 23.734], [6.796, 4.197, 23.3], [7.819, 7.629, 19.48], [6.7, 9.699, 19.352], [4.12, 2.417, 16.345], [1.809, 2.832, 15.249], [3.808, 4.395, 18.016], [8.044, 4.195, 21.715], [8.088, 9.443, 23.679], [5.323, 4.202, 21.91], [1.546, 7.708, 23.305], [0.074, 0.705, 21.916], [5.12, 2.542, 18.141], [2.794, 7.714, 21.718], [3.908, 2.508, 19.902], [1.402, 2.481, 19.935], [8.044, 0.694, 21.72], [5.323, 7.706, 21.912], [9.129, 2.621, 20.058], [5.869, 5.56, 14.459], [0.072, 7.707, 21.918], [4.208, 2.453, 22.199], [6.795, 7.698, 23.303], [6.395, 4.269, 17.905], [9.854, 2.155, 16.474], [1.544, 0.707, 23.308], [8.093, 5.942, 23.673], [9.459, 2.452, 22.202], [9.02, 6.954, 18.05], [5.647, 2.451, 23.727], [2.84, 9.459, 23.678], [3.889, 5.984, 20.03], [1.119, 4.325, 18.019], [7.703, 4.211, 19.654], [2.724, 0.744, 19.551], [0.027, 2.56, 18.448], [1.146, 7.166, 18.065], [2.324, 6.758, 15.659], [7.668, 0.949, 19.502], [2.795, 4.205, 21.714], [2.845, 5.957, 23.668], [2.842, 2.46, 23.676], [9.461, 5.951, 22.201], [1.315, 9.593, 19.47], [9.175, 5.83, 20.154], [6.613, 5.947, 19.851], [9.457, 9.454, 22.205], [6.793, 0.697, 23.305], [6.512, 2.536, 19.938], [5.651, 5.951, 23.724], [4.212, 5.954, 22.196], [3.826, 9.405, 20.036], [0.073, 4.202, 21.916], [1.301, 5.913, 20.044], [3.842, 7.69, 18.143], [1.549, 4.205, 23.303], [4.207, 9.455, 22.203], [5.646, 9.45, 23.731], [2.794, 0.711, 21.721], [9.108, 4.202, 18.097], [5.038, 9.249, 16.405], [2.258, 9.278, 16.32], [10.323, 5.821, 18.644], [2.506, 2.1, 11.635], [6.992, 1.661, 17.644], [1.293, 8.746, 13.301], [4.006, 4.842, 13.691], [9.613, 0.681, 18.733], [10.26, 9.205, 17.285], [7.883, 3.277, 16.352], [3.325, 10.137, 14.288], [1.782, 0.572, 12.228], [0.894, 7.981, 16.442], [9.453, 6.01, 14.244], [7.676, 6.306, 14.142], [4.274, 0.564, 18.182], [9.78, 4.222, 14.797], [10.499, 2.431, 14.855], [6.436, 3.851, 14.956], [5.103, 9.192, 18.207], [2.982, 4.57, 15.897], [6.336, 7.681, 18.076]]}, "structure_after_r2SCAN": {"cell_angstrom": [10.5, 10.5, 29.0], "elements": "O O Si O O Si O O O O Si Si O Si O O Si Si Si O Si O O O Si Si O O O O Si Si O O O O Si O O O O O Si O Si Si O Si O O O O Si O O O O O O O O Si O Si Si Si O O Si O O O O O Hf O O O O O O Hf Hf Hf Hf O Hf Hf O O O O O O O Hf O Hf O O O O O O Hf O Hf Hf O O Hf O Hf O O O O O Hf Hf Hf O O Hf O O O Hf O O O Hf Hf O O Hf O O O O Hf Hf O O O O O Ti Ti O O O O O Tb O O Ti Ti O O O Ti O Ti Tb O", "tags": "10011100110111100111001010010100011010000001010000110001011001111111010121122121211112211111222221211221122211222122111111112222111221221211222211111111111111111111111", "positions_angstrom": [[1.142, 7.884, 10.63], [4.109, 6.675, 7.395], [1.584, 4.051, 7.919], [9.231, 1.01, 11.295], [7.525, 5.368, 10.828], [0.313, 7.93, 12.062], [2.352, 7.379, 5.642], [8.678, 5.124, 7.536], [2.726, 1.762, 9.896], [8.689, 3.382, 9.579], [1.629, 8.667, 6.363], [10.165, 9.42, 18.661], [0.163, 10.035, 9.606], [1.455, 9.023, 9.501], [6.811, 1.586, 12.108], [1.655, 8.47, 7.989], [7.398, 9.168, 8.452], [1.809, 10.046, 13.548], [8.385, 1.88, 12.377], [2.322, 5.779, 11.713], [3.836, 0.393, 6.22], [2.869, 3.189, 7.451], [4.183, 7.145, 13.394], [0.127, 3.354, 7.754], [3.746, 5.856, 12.485], [7.943, 5.652, 6.172], [7.91, 9.407, 5.352], [9.588, 8.955, 11.781], [6.96, 10.434, 7.532], [0.923, 0.348, 14.646], [5.672, 6.67, 7.815], [6.789, 10.482, 5.911], [5.194, 10.15, 5.67], [2.912, 9.702, 9.796], [4.202, 2.183, 12.177], [5.534, 3.272, 6.577], [9.366, 10.056, 10.613], [0.074, 8.82, 5.875], [6.182, 8.06, 8.511], [6.534, 6.389, 6.484], [7.602, 4.289, 5.299], [2.514, 9.981, 5.968], [3.943, 3.288, 6.221], [5.121, 0.754, 10.192], [9.007, 8.393, 6.078], [5.513, 1.963, 11.233], [3.984, 0.674, 7.826], [2.973, 6.073, 6.389], [8.116, 2.613, 7.202], [3.692, 1.853, 5.467], [10.253, 5.124, 10.669], [1.898, 4.42, 9.478], [9.042, 3.619, 8.05], [3.614, 4.779, 5.567], [7.008, 1.477, 5.266], [4.97, 5.657, 11.384], [8.846, 6.849, 5.525], [10.256, 6.558, 12.682], [8.862, 1.603, 13.885], [8.65, 8.45, 7.676], [5.913, 5.393, 8.783], [3.709, 0.556, 9.394], [8.717, 3.468, 12.14], [8.821, 4.392, 10.83], [1.314, 4.736, 10.941], [6.014, 4.951, 10.348], [9.162, 8.786, 19.809], [5.803, 3.346, 10.418], [7.038, 2.917, 6.036], [7.97, 9.681, 9.86], [1.665, 5.462, 7.141], [1.344, 3.405, 11.883], [0.216, 5.661, 23.591], [10.028, 6.832, 15.381], [2.338, 3.978, 19.495], [7.856, 7.402, 21.582], [5.135, 0.407, 21.778], [4.899, 5.94, 15.988], [7.9, 2.151, 23.537], [1.571, 1.019, 17.653], [0.21, 2.161, 23.596], [2.668, 0.741, 15.999], [5.069, 5.721, 18.193], [2.34, 7.377, 19.483], [3.674, 7.948, 15.292], [0.208, 9.164, 23.598], [6.608, 3.902, 23.164], [7.688, 7.314, 19.362], [6.54, 9.422, 19.26], [4.086, 2.159, 16.208], [1.785, 2.554, 15.139], [3.689, 4.106, 17.898], [7.856, 3.9, 21.579], [7.9, 9.148, 23.543], [5.135, 3.907, 21.774], [1.358, 7.412, 23.168], [-0.115, 0.409, 21.78], [4.985, 2.256, 18.04], [2.606, 7.418, 21.582], [3.754, 2.221, 19.777], [1.249, 2.202, 19.832], [7.856, 0.399, 21.584], [5.135, 7.41, 21.776], [8.958, 2.321, 19.928], [5.834, 5.365, 14.343], [-0.117, 7.412, 21.782], [4.02, 2.158, 22.063], [6.606, 7.403, 23.167], [6.274, 3.959, 17.747], [9.788, 1.893, 16.38], [1.356, 0.412, 23.172], [7.905, 5.646, 23.537], [9.271, 2.156, 22.066], [8.899, 6.673, 17.922], [5.459, 2.155, 23.591], [2.651, 9.163, 23.542], [3.723, 5.709, 19.888], [0.986, 4.04, 17.899], [7.558, 3.912, 19.505], [2.558, 0.466, 19.421], [-0.108, 2.284, 18.346], [1.034, 6.883, 17.932], [2.255, 6.521, 15.55], [7.54, 0.656, 19.376], [2.606, 3.91, 21.578], [2.656, 5.662, 23.532], [2.654, 2.165, 23.54], [9.273, 5.656, 22.065], [1.164, 9.304, 19.343], [9.006, 5.538, 20.013], [6.458, 5.63, 19.715], [9.269, 9.159, 22.069], [6.605, 0.402, 23.169], [6.36, 2.234, 19.797], [5.462, 5.656, 23.588], [4.023, 5.659, 22.06], [3.682, 9.112, 19.89], [-0.115, 3.907, 21.78], [1.131, 5.625, 19.914], [3.724, 7.404, 17.978], [1.361, 3.91, 23.166], [4.019, 9.159, 22.067], [5.458, 9.155, 23.595], [2.606, 0.416, 21.585], [8.969, 3.898, 17.958], [5.007, 9.021, 16.336], [2.199, 9.028, 16.259], [10.197, 5.531, 18.51], [2.48, 1.998, 11.648], [6.865, 1.335, 17.522], [1.287, 8.55, 13.222], [3.931, 4.677, 13.608], [9.488, 0.396, 18.61], [10.147, 8.928, 17.151], [7.745, 2.889, 16.184], [3.281, 9.938, 14.248], [1.786, 0.43, 12.195], [0.816, 7.739, 16.322], [9.418, 5.763, 14.138], [7.653, 6.089, 14.056], [4.081, 0.293, 18.022], [9.84, 4.016, 14.714], [10.468, 2.206, 14.797], [6.368, 3.637, 14.756], [4.992, 8.917, 18.134], [2.925, 4.323, 15.75], [6.211, 7.398, 17.989]]}, "notes_on_the_results": {"known_limit": "Where our DFT code holds a lanthanide's 4f shell in the core, it uses pslibrary's PAW files with an added f projector. That projector was set by agreement with VASP, so a repeat in VASP isn't wholly independent. "}, "run_times": ["melt and quench of 2 cells with the learned potential PET-MAD, 64 runs (167 atoms): 2,082 to 5,155 s each on 4 vCPUs (AMD EPYC, Intel Xeon).", "r²SCAN relaxation in our DFT code, 128 runs (167 atoms): 120 to 1,335 s each on 16 vCPUs (AMD EPYC, Intel Xeon).", "HSE06 single point in our DFT code, 4 runs (167 atoms): 457 to 1,070 s each on 16 vCPUs (AMD EPYC, Intel Xeon)."]}